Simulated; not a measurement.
{"formula": "Nb5Ru6Al", "space_group": "Immm", "property": "Mössbauer parameters", "of": {"nucleus": "99Ru"}, "method": {"name": "r²SCAN", "program": "dft", "known_error": "In our tests its isomer shifts missed 11 measured ones by 0.06 mm/s on average, of a range of 1.9."}, "notes": ["The parameters are for atoms at rest. Velocities are for the γ ray of 89.4 keV. The coupling is eQVzz, for the excited level's tabulated quadrupole moment Q of +231 mb (Stone, IAEA, INDC(NDS)-0833, 2021). A site's number counts its element's sites in the structure's order.", "The isomer shift is against Ru metal, from the density at the nucleus by a straight line that is fitted to the measured shifts of 11 sites. Four of those are complex ions, which we calculated in salts of our own choice. We haven't compared this nucleus's calculated couplings with measured ones."], "values": {"sites": {"Ru1": {"isomer_shift_mm_per_s": -0.16, "quadrupole_coupling_mm_per_s": -0.17, "Vzz_1e21_V_per_m2": -2.22, "asymmetry": 0.41, "Vzz_axis": "along b"}, "Ru2": {"isomer_shift_mm_per_s": -0.01, "quadrupole_coupling_mm_per_s": -0.2, "Vzz_1e21_V_per_m2": -2.57, "asymmetry": 0.07, "Vzz_axis": "towards a neighbouring Al"}}, "mean_isomer_shift_mm_per_s": -0.06}, "structure": {"cell": {"a": 4.412, "b": 6.122, "c": 13.652}, "sites": [["Nb", "2a", 0, 0, 0], ["Nb", "4i", 0, 0, 0.3343], ["Nb", "4j", 0.5, 0, 0.1724], ["Ru", "4h", 0, 0.2498, 0.5], ["Ru", "8l", 0, 0.2514, 0.1567], ["Al", "2d", 0.5, 0, 0.5]], "relaxed_in": "r²SCAN", "starting_structure": "a calculated one from the Alexandria database"}, "ground_state": {"method": "r²SCAN", "program": "dft", "energy_above_hull_meV_per_atom": 65, "magnetic_order": "none"}, "notes_on_the_results": {"notes": ["At Ru1, a coarser mesh of k-points changes the quadrupole coupling by 0.01 mm/s.", "By Löwdin's projections, Ru1's d orbitals hold 7.37 electrons, and dxy + dx²−y² − (dxz + dyz)/2 − dz² is −0.03, with z along the axis of Vzz; Ru2's d orbitals hold 7.34 electrons, and dxy + dx²−y² − (dxz + dyz)/2 − dz² is −0.05, with z along the axis of Vzz. These counts move charge from anions to cations, so they compare only between sites with like neighbours, and to about 0.03 electron. A positive imbalance makes Vzz more positive, but uneven p orbitals, which aren't counted, often outweigh it."]}, "run_times": {"this_property": ["r²SCAN single point with electric field gradients (12 atoms, 1,125 k-points): 11 s on 16 vCPUs (AMD EPYC).", "r²SCAN single point with electric field gradients (12 atoms, 480 k-points): 25 s on 4 vCPUs (AMD EPYC).", "r²SCAN single point (12 atoms, 480 k-points): 33 s on 4 vCPUs (AMD EPYC).", "Together these used 6.8 vCPU-minutes."]}}